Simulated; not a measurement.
{"formula": "K2NpGeSe4", "space_group": "P2/m", "property": "relaxed structure and formation energy", "method": {"name": "r²SCAN+rVV10", "program": "dft", "known_error": "On compounds of Pa to Cm in our tests, with or without rVV10, it missed over 50 measured formation enthalpies by 0.07 to 0.08 eV per atom and 147 volumes by 2.2% on average."}, "notes": ["A learned potential took the relaxation's first steps, and DFT finished it. No distortion of lower symmetry was looked for, except any that an order of spins or orbitals brings, so the crystal may be unstable against one.", "The values with spin–orbit coupling rest on a further run, with no atom moved and the spins started along c. All the others leave it out. With Pa to Cm we haven't tested the coupling's effect on the formation energy against measurement, and it can differ much between functionals and between programs.", "The hull is built from a list of measured and predicted phases of these elements, in the same method. Most of those were relaxed by a learned potential and then loosely by DFT, which in a few left the potential's cell as it was.", "In our tests the cohesive energies of Th to Cm missed by up to 1 eV per atom.", "A label such as K1 counts that element's sites, in the structure's order.", "The formation energy is relative to bcc K, α-Np, diamond Ge and trigonal Se.", "Our list of phases has no other structure of this formula, so none was compared.", "A partly filled 5f shell has several states in r²SCAN, and a calculation can end in one that is up to 0.1 eV per atom above the lowest, with another gap and another ranking of the magnetic orders.", "The moments on neptunium are the spins alone, without the orbital moment, which opposes the spin and is usually as large or larger. The real moments on neptunium, and their order, may be quite different, or they may vanish.", "Neptunium has no stable isotope, so this crystal is radioactive.", "r²SCAN+rVV10 can choose the wrong magnetic order, or give one to a crystal that really has none."], "values": {"formation_energy_eV_per_atom": -1.261, "energy_above_hull_meV_per_atom": 56, "cohesive_energy_eV_per_atom": 3.96, "band_gap_eV": 0.82, "gap_is_direct": false, "least_direct_gap_eV": 0.87, "density_g_per_cm3": 5.16, "volume_Å3_per_atom": 28.29, "magnetic_order": "antiferromagnetic", "kind_of_order_is_decided_in_this_method": true, "net_moment_μB_per_formula_unit": 0.0, "formation_energy_with_spin_orbit_eV_per_atom": -1.256, "band_gap_with_spin_orbit_eV": 0.8, "dimensions_of_bonding": 3, "is_polar": false, "nearest_neighbours_Å": {"Np–Se": 2.79, "Ge–Se": 2.85, "K–Se": 3.25}, "neighbours": {"K1": "6 Se (2 at 3.25 and 4 at 3.28 Å) [KSe₆ octahedron, angles 79 to 101°]", "K2": "6 Se (4 at 3.28 and 2 at 3.31 Å) [KSe₆ octahedron, angles 79 to 101°]", "Np": "6 Se (2 at 2.79 and 4 at 2.86 Å) [NpSe₆ octahedron, angles 86 to 94°]", "Ge": "6 Se (2 at 2.85 and 4 at 2.87 Å) [GeSe₆ octahedron, angles 84 to 96°]", "Se1": "1 Ge at 2.85 Å, 2 Np at 2.86 Å and 3 K (1 at 3.25 and 2 at 3.28 Å)", "Se2": "1 Np at 2.79 Å, 2 Ge at 2.87 Å and 3 K (2 at 3.28 and 1 at 3.31 Å)"}, "lowest_mixture_of_other_formulas": [{"formula": "KNpSe2", "space_group": "R-3m", "share_of_atoms": 0.5, "formation_energy_eV_per_atom": -1.807, "structure_is_from": "Alexandria"}, {"formula": "K4Ge3Se8", "space_group": "Ccce", "share_of_atoms": 0.469, "formation_energy_eV_per_atom": -0.884, "structure_is_by_analogy": true}, {"formula": "Ge", "share_of_atoms": 0.031}], "energy_above_that_mixture_meV_per_atom": 56}, "structure": {"cell": {"a": 7.254, "b": 4.192, "c": 7.805, "beta": 107.49}, "sites": [["K", "1a", 0, 0, 0], ["K", "1e", 0.5, 0.5, 0], ["Np", "1f", 0, 0.5, 0.5], ["Ge", "1g", 0.5, 0, 0.5], ["Se", "2m", 0.2346, 0, 0.7043], ["Se", "2n", 0.2604, 0.5, 0.3001]], "relaxed_in": "r²SCAN+rVV10", "before_relaxation": {"source": "a calculated one from the Alexandria database", "space_group": "P2/m", "cell": {"a": 7.332, "b": 4.233, "c": 7.92, "beta": 107.47}, "sites": [["K", "1a", 0, 0, 0], ["K", "1e", 0.5, 0.5, 0], ["Np", "1f", 0, 0.5, 0.5], ["Ge", "1g", 0.5, 0, 0.5], ["Se", "2m", 0.2313, 0, 0.7001], ["Se", "2n", 0.2605, 0.5, 0.3034]]}}, "notes_on_the_results": {"notes": ["Through its 6 Se, Np shares edges with 2 Np and 4 Ge. Through its 6 Se, Ge shares edges with 4 Np and 2 Ge. That count leaves out K.", "Its gap is called direct or indirect in the zone of the magnetic cell, which is twice as large as the crystal's primitive cell and folds its bands. r²SCAN puts the filled 5f levels of neptunium too high and the empty ones too low, so the real gap may be much wider than r²SCAN's."]}, "run_times": {"relaxation_and_ground_state": ["The learned potential PET-OMat, first guess at the structure, which DFT may not use (8 atoms): 9 s on 4 vCPUs (AMD EPYC).", "r²SCAN+rVV10 single point, 4 runs (8 atoms, spin-polarised): from 82 s (96 k-points, light settings) to 2.0 min (80 k-points, light settings) on 4 vCPUs (Intel Xeon), summing to 7.1 min.", "r²SCAN+rVV10 single point, 11 runs (spin-polarised): from 29 s (8 atoms, 168 k-points) to 2.1 min (32 atoms, 24 k-points, light settings) on 16 vCPUs, summing to 11 min.", "r²SCAN+rVV10 relaxation (8 atoms, 80 k-points, spin-polarised, 6 steps): 2.3 min on 16 vCPUs (Intel Xeon).", "r²SCAN+rVV10 single point with band energies, 3 runs (16 atoms, spin-polarised): from 2.6 min (84 k-points, bands at 110 k-points) to 3.9 min (30 k-points, bands at 13 k-points) on 16 vCPUs (Intel Xeon), summing to 9.2 min.", "r²SCAN+rVV10+SOC single point with band energies (16 atoms, 30 k-points, bands at 13 k-points): 14 min on 16 vCPUs (Intel Xeon).", "Together these used 10 vCPU-hours."]}}